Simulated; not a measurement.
{"formula": "Ag5Al6", "space_group": "C2/m", "property": "optical response and colour of a metal", "method": {"name": "r²SCAN", "program": "dft", "known_error": "In our tests on 21 metals, its reflectance near 633 nm missed the measured one by 4 percentage points in the median, but by 19 to 28 in copper, TiN and AuAl₂, and in an earlier test by 38 in VN."}, "notes": ["The spectrum is that of independent particles, without local fields or spin–orbit coupling. The free electrons' damping isn't calculated, but taken as 0.1 eV. The transitions between bands are smeared by 0.1 eV, and their lifetimes, which would smooth peaks and dips, are left out.", "A reflectance is a flat surface's at normal incidence, and the colour is that of its mirror reflection in daylight. They and ε are means over polarisations. The film is free-standing and has that mean ε, and the sunlight is AM1.5G. The sphere is far smaller than the wavelength, and a value for a range is a mean over photon energy.", "r²SCAN puts the filled d bands of Ag too high, so any transitions from them begin too low, in a true metal by some tenths of an eV.", "The lowest plasmon is taken as the first energy at which ε₁ rises through zero with an ε₂ under 2, or under 5 if that zero is sharp. The strongest peak of energy loss can lie far higher. Over 8 eV ε₁ often grazes zero, so the plasmon can be many eV wide, and another zero could have counted. Its energy hasn't been tested against measurement."], "values": {"unscreened_plasma_energy_of_free_electrons_eV": 6.38, "least_unscreened_plasma_energy_over_polarisations_eV": 5.47, "polarisation_of_plasmon_and_onset": "in the direction in which the crystal conducts best", "lowest_plasmon_eV": 11.88, "interband_onset_eV": null, "reflectance_percent": {"450 nm": 80, "550 nm": 78, "633 nm": 78, "650 nm": 78}, "permittivity_at_633_nm": {"ε1": -26, "ε2": 27}, "interband_ε2": {"0.5 eV": 145, "0.75 eV": 96, "1 eV": 74, "1.25 eV": 50, "1.5 eV": 43, "2 eV": 26, "3 eV": 8.6, "5 eV": 3.1}, "plasmonic_quality_−ε1/ε2_at_633_nm": 0.96, "colour_CIELAB": {"L*": 91, "a*": 0, "b*": -1, "C*": 1}, "sunlight_absorbed_by_an_opaque_piece_percent": 20, "daylight_through_a_10_nm_film_percent": 13, "width_of_hyperbolic_range_eV": 0.0, "absorption_of_a_small_sphere_in_water_um2_per_um3": {"400 to 700 nm": 7.3, "700 to 1350 nm": 2.0}, "mean_interband_ε2_from_800_to_2500_nm": 76}, "structure": {"cell": {"a": 9.301, "b": 2.881, "c": 13.492, "beta": 90.57}, "sites": [["Ag", "2a", 0, 0, 0], ["Ag", "4i", 0.1748, 0, 0.2806], ["Ag", "4i", 0.2661, 0, 0.9029], ["Al", "4i", 0.0969, 0, 0.6388], ["Al", "4i", 0.367, 0, 0.5416], ["Al", "4i", 0.4585, 0, 0.1788]], "relaxed_in": "r²SCAN", "starting_structure": "a calculated one from the Alexandria database"}, "ground_state": {"method": "r²SCAN", "program": "dft", "energy_above_hull_meV_per_atom": 28, "magnetic_order": "none"}, "notes_on_the_results": {"notes": ["The free electrons' plasma energy is 6.38 eV (6.8 along b, 6.7 at 29° from c and 5.5 at 30° from a). The plasmon is given for light polarised in the direction in which the crystal conducts best. With the transitions between bands, the lowest plasmon lies at 11.88 eV, where that polarisation's ε₁ rises through zero and ε₂, with the free electrons' part, is 1.2.", "For light polarised in the direction in which the crystal conducts best, the ε₂ of the transitions between bands is already over 1 at 0.3 eV, the lowest energy that is looked at, so no onset is given. A clear window, in which it stays under 1 just above the plasmon, is looked for only where the plasmon lies under 5 eV.", "At 633 nm, depending on the polarisation, the reflectance runs from 74 to 81%, a contrast of 8 points by the unrounded values.", "The absorption of a small sphere of it in water has no strong, clear peak between 0.5 and 5 eV, but rises to 155 μm² per μm³ by 5 eV. The sphere's plasmon needs ε₁ near −3.5 and a small ε₂."]}, "run_times": {"this_property": ["r²SCAN single point with independent-particle optics (11 atoms, 405 k-points, 113 bands, k·p interpolation between the k-points): 48 s on 16 vCPUs (AMD EPYC)."]}}